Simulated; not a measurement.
{"formula": "AuInSn2", "space_group": "Cmcm", "property": "Mössbauer parameters", "of": {"nucleus": "119Sn"}, "method": {"name": "r²SCAN", "program": "dft", "known_error": "In our tests its isomer shifts missed 27 measured ones by 0.12 mm/s on average, and its splittings were typically a quarter off, and too large for tin(II)."}, "notes": ["The parameters are for atoms at rest. Velocities are for the γ ray of 23.87 keV. The splitting has the sign of eQVzz, for the excited level's tabulated quadrupole moment Q of −132 mb (Stone, IAEA, INDC(NDS)-0833, 2021).", "The isomer shift is against CaSnO₃ or SnO₂, from the density at the nucleus by a straight line that is fitted to the measured shifts of 27 sites. How well it ranks similar crystals hasn't been tested.", "Spin–orbit coupling is left out, which can move the gradients at and beside Au, In and Sn. In our tests it moved some heavy elements' by next to nothing, and Bi's in Bi₂Se₃ by over half.", "The remaining notes are on the crystal's structure and ground state.", "r²SCAN puts grey tin, the reference for Sn, about 0.1 eV per atom too far below white tin, the metal (against the real difference in Mehl et al., arXiv:2010.07168). So a metal's formation energy can be about 0.1 eV too high for each Sn atom, as our fit to measured intermetallics also finds, with a wide scatter. That changes its energy above the hull only where elemental Sn is a competing phase."], "values": {"sites": {"Sn": {"isomer_shift_mm_per_s": 2.58, "quadrupole_splitting_mm_per_s": -0.36, "Vzz_1e21_V_per_m2": 4.24, "asymmetry": 0.33, "Vzz_axis": "towards a neighbouring Au"}}}, "structure": {"cell": {"a": 4.226, "b": 13.094, "c": 7.319}, "sites": [["Au", "4c", 0, 0.1824, 0.25], ["In", "4c", 0, 0.9681, 0.25], ["Sn", "8f", 0, 0.3525, 0.4989]], "relaxed_in": "r²SCAN", "starting_structure": "a calculated one from the Alexandria database"}, "ground_state": {"method": "r²SCAN", "program": "dft", "energy_above_hull_meV_per_atom": 108, "magnetic_order": "none"}, "notes_on_the_results": {"notes": ["By Löwdin's projections, Sn's valence shell holds 1.62 s and 2.50 p electrons, of which the p orbital along the axis of Vzz holds 0.81 electrons, and the two across it 0.85 each on average. These counts move charge from anions to cations, so they compare only between sites with like neighbours, and to about 0.03 electron. In our tests an imbalance of under 0.2 electron followed the gradient poorly. In a few test crystals an s electron was worth about +3.6 mm/s of shift, and a p electron −0.4."]}, "run_times": {"this_property": ["r²SCAN single point with electric field gradients, 2 runs (8 atoms): 13 s (900 k-points) and 20 s (1,920 k-points) on 16 vCPUs (AMD EPYC).", "r²SCAN single point (8 atoms, 480 k-points): 35 s on 4 vCPUs (AMD EPYC).", "Together these used 11 vCPU-minutes."]}}